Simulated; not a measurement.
{"formula": "K2SnCl6", "space_group": "Fm-3m", "property": "effective masses", "method": {"name": "r²SCAN+rVV10 without spin–orbit coupling or phonons, as the bare bands' conductivity masses, averaged over each edge's carriers at 300 K", "program": "The DFT code and BoltzTraP2 26.3.1", "known_error": "In our tests against HSE06 with spin–orbit coupling, r²SCAN's mean masses were 8% off for the electrons of 12 semiconductors and 13% off for the holes of nine, which were mostly too light."}, "notes": ["The distance to the next band is the least at one k-point, among the states within 0.1 eV of the edge.", "Spin–orbit coupling on its heavy atoms can change the masses markedly.", "Spin–orbit coupling splits a degenerate valence top, and in our tests on nine cubic crystals made the holes' density-of-states mass 1.8 times lighter.", "The remaining notes are on the crystal's structure and ground state.", "A real form can lie above another if it is made at high pressure or temperature. DFT can also misrank two forms, as r²SCAN puts rutile above anatase, and hcp Co above bcc.", "The gap of a halide in r²SCAN+rVV10 is typically 25 to 35% too narrow, by our tests."], "caution": "The crystal's structure or ground state is in some doubt; see the notes after the results.", "values": {"electron_mass_mₑ": 0.47, "electron_density_of_states_mass_mₑ": 0.46, "effective_density_of_conduction_states_at_300_K_per_cm3": 7.7e+18, "conduction_bottom_at": "Γ", "distance_to_the_next_conduction_band_eV": 3.28, "hole_mass_mₑ": 1.9, "hole_density_of_states_mass_mₑ": 7.3, "effective_density_of_valence_states_at_300_K_per_cm3": 5e+20, "valence_top_at": "Γ", "distance_to_the_next_valence_band_eV": 0.0}, "structure": {"cell": {"a": 9.882}, "sites": [["K", "8c", 0.25, 0.25, 0.25], ["Sn", "4a", 0, 0, 0], ["Cl", "24e", 0.2465, 0, 0]], "relaxed_in": "r²SCAN+rVV10", "starting_structure": "a measured one from the Crystallography Open Database"}, "ground_state": {"method": "r²SCAN+rVV10", "program": "dft", "energy_above_hull_meV_per_atom": 6, "magnetic_order": "none"}, "notes_on_the_results": {"notes": ["Three bands meet at the valence top, to within 5 meV.", "The remaining notes are on the crystal's structure and ground state.", "The crystal lies 6 meV per atom above another structure of this formula, one from the Materials Project in space group P2_1/c."]}, "run_times": {"this_property": ["r²SCAN+rVV10 single point with band energies, 3 runs (9 atoms, 4×4×4 k-mesh): from 7 s (bands at 16 k-points) to 9 s (bands at 7 k-points) on 4 vCPUs (AMD EPYC), summing to 24 s.", "r²SCAN+rVV10 single point with band energies, 4 runs (9 atoms, 4×4×4 k-mesh): from 8 s (bands at 84 k-points) to 10 s (bands at 320 k-points) on 16 vCPUs (AMD EPYC), summing to 36 s.", "BoltzTraP2, band interpolation and Boltzmann transport (9 atoms, 4 bands, 236 irreducible k-points): 9 s on 4 vCPUs (AMD EPYC).", "Together these used 12 vCPU-minutes."]}}